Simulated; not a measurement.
{"formula": "Ag4V2O7", "space_group": "Pbca", "property": "a calculation that gave no result", "of": "relaxed structure and ground state", "method": {"name": "r²SCAN", "program": "VASP 6.6.1", "in_general": "The crystal is relaxed with density functional theory in VASP, a plane-wave PAW code, using r²SCAN, a meta-GGA functional, with spin. DFT starts from a learned potential's guess (PET-MAD or PET-OMat) where that lies near the starting structure, and from the starting structure too where the guess goes far. A few collinear magnetic orders are tried wherever a moment survives, and the relaxation keeps the starting symmetry unless such an order lowers it. All this is at 0 K, for perfectly ordered crystals, without zero-point energy, spin–orbit coupling, a Hubbard U or long-range dispersion forces. VASP gives the energies, forces and stresses, and our own optimiser moves the atoms and the cell, with the stress corrected for the finite cutoff."}, "notes": ["Its times may leave out other runs that it had begun."], "structure": {"relaxed_in": null, "starting_structure": "a measured one from the Crystallography Open Database", "before_relaxation": {"space_group": "Pbca", "cell": {"a": 10.89, "b": 13.925, "c": 18.82}, "sites": [["Ag", "8c", 0.0009, 0.1409, 0.0898], ["Ag", "8c", 0.0018, 0.6235, 0.9165], ["Ag", "8c", 0.0091, 0.1146, 0.4176], ["Ag", "8c", 0.009, 0.1303, 0.9141], ["Ag", "8c", 0.2228, 0.1011, 0.6733], ["Ag", "8c", 0.2485, 0.1221, 0.3294], ["Ag", "8c", 0.2493, 0.1295, 0.8355], ["Ag", "8c", 0.2488, 0.1576, 0.161], ["V", "8c", 0.0142, 0.7493, 0.743], ["V", "8c", 0.0174, 0.0166, 0.2421], ["V", "8c", 0.2451, 0.0032, 0.9981], ["V", "8c", 0.2446, 0.7291, 0.5012], ["O", "8c", 0.01, 0.0818, 0.7089], ["O", "8c", 0.032, 0.622, 0.2105], ["O", "8c", 0.065, 0.5067, 0.3347], ["O", "8c", 0.085, 0.74, 0.324], ["O", "8c", 0.095, 0.6945, 0.6786], ["O", "8c", 0.127, 0.6926, 0.0009], ["O", "8c", 0.132, 0.0846, 0.0049], ["O", "8c", 0.144, 0.2381, 0.7584], ["O", "8c", 0.159, 0.5031, 0.0694], ["O", "8c", 0.168, 0.232, 0.4251], ["O", "8c", 0.168, 0.6114, 0.5003], ["O", "8c", 0.172, 0.0289, 0.2271], ["O", "8c", 0.172, 0.2333, 0.5783], ["O", "8c", 0.179, 0.5078, 0.9175]]}}, "notes_on_the_results": {"notes": ["It was stopped before it finished."]}, "run_times": {"this_calculation": ["The learned potential PET-OMat, first guess at the structure, which DFT may not use (208 atoms): 1.9 min on 4 vCPUs (AMD EPYC).", "VASP, r²SCAN single point, unfinished, 2 runs (208 atoms, 2 k-points, spin-polarised, light settings): 6.0 h each on 16 vCPUs.", "Together these used 192 vCPU-hours."]}}